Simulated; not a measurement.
{"formula": "C8H17NO8", "space_group": "P-1", "property": "band gap", "method": {"name": "HSE06, without phonons or spin–orbit coupling, but for the values that name the coupling", "program": "dft", "known_error": "In our tests on crystals of molecules or rare-gas atoms, HSE06's gap was 2 to 4.6 eV narrower than our G₀W₀'s and 3.8 narrower than one measured band gap, though 0.3 above one edge of absorption."}, "notes": ["HSE06's band edges were sought on its k-mesh, at points where the ground state's bands lie at or near their edges, and where its own levels pointed to a narrower gap. So a place that symmetry doesn't fix is usually taken from those bands, and is only rough.", "Coordinates of k are in the reciprocal axes of the conventional cell."], "structure": {"cell": {"a": 7.583, "b": 8.039, "c": 9.995, "alpha": 98.72, "beta": 106.97, "gamma": 105.23}, "sites": [["C", "2i", 0.0705, 0.171, 0.3892], ["C", "2i", 0.087, 0.7856, 0.5579], ["C", "2i", 0.2269, 0.3467, 0.4069], ["C", "2i", 0.2794, 0.8155, 0.2093], ["C", "2i", 0.2865, 0.5623, 0.0388], ["C", "2i", 0.3109, 0.9264, 0.1037], ["C", "2i", 0.3147, 0.6845, 0.9406], ["C", "2i", 0.3954, 0.3121, 0.3678], ["H", "2i", 0.077, 0.8745, 0.8174], ["H", "2i", 0.1099, 0.5368, 0.3725], ["H", "2i", 0.1388, 0.0959, 0.4591], ["H", "2i", 0.1242, 0.7568, 0.1895], ["H", "2i", 0.1329, 0.4883, 0.0122], ["H", "2i", 0.1677, 0.2935, 0.7004], ["H", "2i", 0.1784, 0.1379, 0.772], ["H", "2i", 0.2399, 0.0274, 0.1097], ["H", "2i", 0.2483, 0.6112, 0.8278], ["H", "2i", 0.2835, 0.4181, 0.521], ["H", "2i", 0.3223, 0.5814, 0.2525], ["H", "2i", 0.351, 0.8944, 0.3206], ["H", "2i", 0.3638, 0.4668, 0.0324], ["H", "2i", 0.4065, 0.8017, 0.5852], ["H", "2i", 0.4673, 0.9915, 0.1284], ["H", "2i", 0.4705, 0.7493, 0.9628], ["H", "2i", 0.5142, 0.7149, 0.2238], ["O", "2i", 0.0028, 0.9336, 0.7539], ["O", "2i", 0.026, 0.6852, 0.4325], ["O", "2i", 0.1473, 0.4469, 0.3168], ["O", "2i", 0.2247, 0.8172, 0.9595], ["O", "2i", 0.2563, 0.2581, 0.7753], ["O", "2i", 0.2609, 0.8503, 0.6407], ["O", "2i", 0.4457, 0.367, 0.2732], ["O", "2i", 0.4818, 0.2211, 0.4486], ["N", "2i", 0.3615, 0.6681, 0.1913]], "relaxed_in": "r²SCAN+rVV10", "starting_structure": "a measured one from the Crystallography Open Database"}, "values": {"band_gap_eV": 6.14, "gap_type": "indirect", "valence_top_at": "near k = (0.43, −0.04, 0.28)", "conduction_bottom_at": "Γ", "least_direct_gap_eV": 6.25, "least_direct_gap_at": "near k = (0.34, −0.02, 0.27)", "band_gap_with_spin_orbit_eV": 6.14}, "ground_state": {"method": "r²SCAN+rVV10", "program": "dft", "energy_above_hull_meV_per_atom": 160, "band_gap_eV": 4.84, "magnetic_order": "none"}, "notes_on_the_results": {"notes": ["Spin–orbit coupling doesn't change the gap in r²SCAN on this structure, and so is taken not to change HSE06's."]}, "run_times": {"this_property": ["HSE06 single point with band energies (68 atoms, 12 k-points, bands at 8 k-points): 32 s on 16 vCPUs (AMD EPYC).", "r²SCAN single point, 2 runs (68 atoms): 8 s (18 k-points) and 14 s (80 k-points) on 16 vCPUs (AMD EPYC).", "r²SCAN single point with band energies, 2 runs (68 atoms, 18 k-points): 13 s (bands at 30 k-points) and 27 s (bands at 107 k-points) on 16 vCPUs (AMD EPYC).", "r²SCAN+SOC single point with band energies (68 atoms, 18 k-points, with a search for the band edges over many further k-points): 23 s on 16 vCPUs (AMD EPYC).", "Together these used 31 vCPU-minutes.", "Of these, the runs added for a study of the band edges with spin–orbit coupling (methods run: r²SCAN, r²SCAN+SOC) used 23 vCPU-minutes.", "A calculation may also rest on runs that weren't added for it."]}}